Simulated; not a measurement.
{"formula": "CoPtGe4", "space_group": "R-3m", "property": "plasma frequency and Fermi velocity", "method": {"name": "r²SCAN", "program": "The DFT code and BoltzTraP2 26.3.1", "known_error": "In our tests on 28 metals, its plasma frequencies missed the measured ones by 13% in the median and were mostly too high, most of all in the magnets Fe and FeSn, at 1.7 and 2.6 times the measured."}, "notes": ["BoltzTraP2 interpolated the bands from 213 irreducible k-points. The sums over the Fermi surface are at 300 K, without spin–orbit coupling. The plasma frequency is Drude's, unscreened. All electrons are taken to have one mean free path λ, which isn't calculated. Correlations that make electrons heavier are left out.", "The remaining notes are on the crystal's structure and ground state.", "r²SCAN puts the magnetic metals Cr, Fe and Co too low in energy beside many of their compounds, so one that has been made can seem unstable, most of all where that element is among its competing phases."], "structure": {"cell": {"a": 4.062, "c": 20.569}, "sites": [["Co", "3a", 0, 0, 0], ["Pt", "3b", 0, 0, 0.5], ["Ge", "6c", 0, 0, 0.1163], ["Ge", "6c", 0, 0, 0.37]], "relaxed_in": "r²SCAN", "starting_structure": "a guess, made by putting other elements into a known structure and scaling its cell"}, "values": {"plasma_frequency_eV": 4.81, "rms_fermi_velocity_1e5_m_per_s": 7.96, "resistivity_times_mean_free_path_1e-16_ohm_m2": 17.7, "lowest_plasma_frequency_eV": 4.38, "highest_plasma_frequency_eV": 5.01, "resistivity_times_mean_free_path_along_best_axis_1e-16_ohm_m2": 16.7, "resistivity_times_mean_free_path_along_worst_axis_1e-16_ohm_m2": 20.2}, "ground_state": {"method": "r²SCAN", "program": "dft", "energy_above_hull_meV_per_atom": 57, "magnetic_order": "none"}, "notes_on_the_results": {"notes": ["The plasma frequency is 5.01 eV in the ab plane and 4.38 along c, with a root mean square of 4.81. On their own k-mesh, these sums have 0.23 states per eV and atom at the Fermi level.", "The resistivity times λ is 16.7 × 10⁻¹⁶ Ω m² in the ab plane and 20.2 along c, with a harmonic mean of 17.7."]}, "run_times": {"this_property": ["r²SCAN single point with band energies, 3 runs (6 atoms, 500 k-points): from 15 s (bands at 98 k-points) to 19 s (bands at 213 k-points) on 4 vCPUs (AMD EPYC), summing to 51 s.", "BoltzTraP2, band interpolation and Boltzmann transport, 2 runs (6 atoms, 5 bands): 10 s (98 irreducible k-points) and 10 s (213 irreducible k-points) on 4 vCPUs.", "Together these used 4.7 vCPU-minutes."]}}